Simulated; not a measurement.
{"formula": "MgFeTiO4", "space_group": "P4_1", "property": "electric field gradients and quadrupole couplings", "method": {"name": "r²SCAN+U (U = 2.5 eV on Fe and 1.4 eV on Ti)", "program": "dft", "known_error": "In our tests on 74 crystals, none a known magnet or with a U, 83 quadrupole couplings lay typically 10% from the measured ones, but small ones can be far off, and in four salts with nearly degenerate d orbitals Fe's Mössbauer splittings were mostly 1.6 to 3 times too large."}, "notes": ["The gradients are for atoms at rest. Vzz is the tensor's principal value of largest size. A coupling is the size of eQVzz/h, for the isotope's tabulated quadrupole moment Q (Stone, IAEA, INDC(NDS)-0833, 2021). A site's number counts its element's sites in the structure's order.", "The gradients are those of the magnetic state, whose order, uneven filling of the orbitals or slight distortion can give a site a gradient or an asymmetry that the structure's symmetry forbids. Where it makes a site's atoms differ, the largest is given. An NQR line leaves out the hyperfine field of that order, which would split it.", "The remaining notes are on the crystal's structure and ground state.", "In our tests on oxides, the gap in r²SCAN with a U missed measured ones by 0.5 eV on average, and was about as often too wide as too narrow.", "r²SCAN+U can choose the wrong magnetic order, or give one to a crystal that really has none.", "With a U, an order of the d orbitals can distort a crystal far more than it really does."], "caution": "Some of these results are doubtful; see the notes after them.", "structure": {"cell": {"a": 5.973, "c": 8.502}, "sites": [["Mg", "4a", 0.0002, 0.2517, 0], ["Fe", "4a", 0.2534, 0.5004, 0.7482], ["Ti", "4a", 0.2429, 0.7524, 0.1243], ["O", "4a", 0.0004, 0.2419, 0.2458], ["O", "4a", 0.009, 0.2505, 0.7529], ["O", "4a", 0.2404, 0.4952, 0.4958], ["O", "4a", 0.2507, 0.4955, 0.0035]], "relaxed_in": "r²SCAN+U (U = 2.5 eV on Fe and 1.4 eV on Ti)", "starting_structure": "a calculated one from the Open Quantum Materials Database"}, "values": {"sites": {"Mg": {"Vzz_1e21_V_per_m2": 0.36, "asymmetry": 0.57, "isotope": "25Mg", "quadrupole_coupling_size_MHz": 1.74, "highest_NQR_line_MHz": 0.493}, "Fe": {"Vzz_1e21_V_per_m2": 16.8, "asymmetry": 0.45}, "Ti": {"Vzz_1e21_V_per_m2": -0.45, "asymmetry": 0.99, "isotope": "49Ti", "quadrupole_coupling_size_MHz": 2.69, "highest_NQR_line_MHz": 0.515}, "O1": {"Vzz_1e21_V_per_m2": 2.51, "asymmetry": 0.31, "isotope": "17O", "quadrupole_coupling_size_MHz": 1.56, "highest_NQR_line_MHz": 0.458}, "O2": {"Vzz_1e21_V_per_m2": 2.62, "asymmetry": 0.46, "isotope": "17O", "quadrupole_coupling_size_MHz": 1.62, "highest_NQR_line_MHz": 0.468}, "O3": {"Vzz_1e21_V_per_m2": 2.29, "asymmetry": 0.66, "isotope": "17O", "quadrupole_coupling_size_MHz": 1.42, "highest_NQR_line_MHz": 0.397}, "O4": {"Vzz_1e21_V_per_m2": 2.35, "asymmetry": 0.51, "isotope": "17O", "quadrupole_coupling_size_MHz": 1.46, "highest_NQR_line_MHz": 0.417}}}, "ground_state": {"method": "r²SCAN+U", "program": "dft", "energy_above_hull_meV_per_atom": 14, "magnetic_order": "ferromagnetic", "kind_of_order_is_decided_in_this_method": false}, "notes_on_the_results": {"notes": ["Where the asymmetry is near 1, Vzz's sign and axis say little.", "The remaining notes are on the crystal's structure and ground state.", "The crystal's structure is within 0.1 Å of space group P4_122.", "The crystal's relaxation began in space group P4_122 with 28 atoms in the primitive cell, and didn't keep that symmetry.", "The lowest calculated mixture of competing phases rests on the fitted energy of Fe, with which that metal's compounds are usually off by 0.1 eV for each of its atoms, and seldom by over 0.3. Alloys and other metal-rich compounds of Fe are left out in r²SCAN+U, and one of them might lower the mixture.", "The magnetic order is undecided, since the lowest states are too close to rank with confidence.", "The gap depends on the order: in r²SCAN+U and on the same k-points, another state, with opposed spins and no net moment, has a gap that is 0.21 eV wider.", "The electrons with a U may settle in several states, and this is the lowest that a search found in this cell."]}, "run_times": {"this_property": ["r²SCAN+U single point with electric field gradients (28 atoms, 192 k-points, spin-polarised): 82 s on 16 vCPUs (AMD EPYC)."]}}